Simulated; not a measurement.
{"formula": "MnPt9Sn2", "space_group": "P4/mmm", "property": "orbital make-up of the electronic states", "method": {"name": "r²SCAN, with Löwdin's projections of the states", "program": "our DFT code", "known_error": "In our tests on 61 crystals, our DFT code and VASP agreed within 0.05 eV on a centre and 1 point on a share nine times in ten, but another choice of orbitals often changes a share by 10 to 60% of itself, and typically moves a centre by 0.1 eV, or by 0.3 for an early metal's d and 0.7 for a metal's p."}, "notes": ["Our DFT code projects the states on free atoms' orbitals, made orthogonal by Löwdin's method, and our own script averages over energy, so counts and shares are approximate.", "A shell's centre is the mean energy of the middle 80% of its filled states, over all its element's atoms, and its marks are the means around their 10% and 90% points. Its count includes its share of the bonds, so a formally empty shell has one too.", "Energies are from the Fermi level, and states are counted down to −12 eV, or −17 for Sn 5s and Sn 5p. A shell may have gaps between its marks, so its centre is a mean and needn't be a level. Weight in a distant band can pull a mark far out, and the centre too.", "Densities of states are of both spins, and are converged to about 5%, except beside narrow peaks and in dips. Those at the Fermi level are averaged over about 0.1 eV, so beside a steep edge they take in its tail.", "The rest of the states lies in shells that aren't named, such as most elements' outer s, or in no orbital, as between the atoms. Most metals' empty p shells aren't projected on, so their neighbours' counts and shares take in part of that weight.", "These states are calculated without spin–orbit coupling, which would split Pt 5d and Sn 5p.", "The remaining notes are on the crystal's structure and ground state.", "r²SCAN can give a metal moments that are too large, or that the real one lacks, and can choose the wrong order."], "structure": {"cell": {"a": 3.984, "c": 11.998}, "sites": [["Mn", "1a", 0, 0, 0], ["Pt", "1c", 0.5, 0.5, 0], ["Pt", "2e", 0, 0.5, 0.5], ["Pt", "2h", 0.5, 0.5, 0.3317], ["Pt", "4i", 0, 0.5, 0.1598], ["Sn", "2g", 0, 0, 0.3273]], "relaxed_in": "r²SCAN", "starting_structure": "a calculated one from the Alexandria database"}, "values": {"filled_shells": {"Mn 3d": {"electrons_per_atom": 5.4, "centre_eV": -2.77, "lower_mark_eV": -5.1, "upper_mark_eV": -0.9}, "Pt 5d": {"electrons_per_atom": 9.0, "centre_eV": -3.37, "lower_mark_eV": -5.8, "upper_mark_eV": -1.0}, "Sn 5s": {"electrons_per_atom": 1.4, "centre_eV": -8.05, "lower_mark_eV": -10.7, "upper_mark_eV": -1.0}, "Sn 5p": {"electrons_per_atom": 2.5, "centre_eV": -5.25, "lower_mark_eV": -7.7, "upper_mark_eV": -1.8}}, "states_at_the_fermi_level_per_eV_per_atom": 0.61, "mean_states_per_eV_per_atom_in_ranges_from_the_fermi_level": {"−1.5 to 0 eV": 0.91, "−0.3 to 0 eV": 0.75, "0 to 0.3 eV": 0.46, "0 to 1.5 eV": 0.34}, "shares_at_the_fermi_level_percent": {"Pt 5d": 84, "Sn 5p": 3, "Mn 3d": 3, "Sn 5s": 2, "the rest": 8}, "states_at_the_fermi_level_per_eV_per_atom_of_its_element": {"Mn 3d": 0.21, "Pt 5d": 0.68, "Sn 5s": 0.081, "Sn 5p": 0.11}}, "ground_state": {"method": "r²SCAN", "program": "our DFT code", "energy_above_hull_meV_per_atom": 8, "magnetic_order": "ferromagnetic"}, "notes_on_the_results": {"notes": ["Within 1.5 eV of the Fermi level the density of states, per eV and atom and averaged over about 0.1 eV, is highest (1.28) at −1.15 eV. Within 1.5 eV of the Fermi level it is lowest (0.10) at +0.65 eV."]}, "run_times": {"this_property": ["Our DFT code, r²SCAN single point with density of states (12 atoms, 243 k-points, 1,734-point k-mesh for the density of states, spin-polarised): 51 s on 16 vCPUs (AMD EPYC)."]}}